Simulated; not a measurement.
{"film": "amorphous In–Ga–Zn oxide (In:Ga:Zn = 2:1:1)", "defect": "two H in an oxygen vacancy", "series": "Pairs of H in oxygen vacancies in amorphous In–Ga–Zn oxide (In:Ga:Zn = 2:1:1), from site to site", "method": "Plane-wave PAW DFT in our DFT code, at the one k-point (¼, ¼, ¼) and at the film's own fixed lattice. r²SCAN found the structures, with the middle of a smooth cutoff at 330 eV in the searches and then at 540 eV. HSE06, DD-PBE0 and HISS are single points at those structures, at 510 eV. DD-PBE0 has 1/ε∞ = 0.267 of exact exchange, by the film's calculated ε∞, and HISS is a double range-separated hybrid. An even number of electrons was relaxed without spin, and then tested for a lower magnetic state in r²SCAN, but in the hybrids only at saddles with a narrow gap. \"HSE06, relaxed\" is no single point, but has each structure converged again in HSE06. At each charge DFT relaxed starting structures about the site, and for a full shell that stayed there a learned potential proposed more. The lowest form at the site was taken, which needn't be the lowest in the cell. Where hops were searched, it then settled, step by step, into any lower minimum that it reaches with its electrons kept, either over less than 0.2 eV or, if that minimum is no hop away, by a way no higher than its lowest hop. Values are for the settled form unless they say otherwise. At charge 0 only forms with both H on metals were searched, and others may lie lower. At +2, which was searched less widely, the pair is H₂, or one H on metal with a hydroxyl near it. A formation energy has the Fermi level at the conduction edge, counts O from ½O₂ and H from ½H₂ at rest, and has Kumagai and Oba's correction for a charge's images. A level (q/q′) is the Fermi level at which those charges tie. Levels are counted from the same method's conduction edge in the perfect cell, with its atoms at rest, so a negative one is in the gap and a positive one in the band. That edge is at Γ, from a 2×2×2 mesh. Electrons that spread over more than a quarter of the atoms are the band's, and give no value. Atoms' shares and charges, lengths and harmonic wavenumbers are r²SCAN's. A free energy adds the ideal gas and three modes for each atom that comes or goes, and no other change in the film's vibrations or edges. To see whether the glass itself had relaxed, each full shell's form was undone, with any missing O put back in the best of up to 25 holes. A form one hop away wasn't, and may include such a gain. It's the end of one of the lowest few hops, and others may end lower. In, Ga and Zn count as bonded to O within 2.65, 2.35 and 2.5 Å, and to H within 2.45, 2.2 and 2.25. A bond to O is broken or made if it passes that by 0.15 Å on both sides. Coordinates are in Å from the O, the vacant site, the H or the middle of two H.", "film's_making": "The film is modelled by 8 cubic, periodic and stoichiometric cells of 171 atoms, with no surface and no hydrogen of their own. A learned potential cooled each from a melt, at 10 K/ps from 1,900 to 700 K, at no pressure. r²SCAN relaxed the cells to zero pressure, though a cube keeps a shear stress of about 1 GPa, and aged them: it put a vacancy (neutral, and +2) or a proton at each O, or a hydride beside each metal atom, relaxed, undid that and relaxed again, and kept any form that was over 0.04 eV lower with no O–O or metal–metal bond. A wider search can still find lower ones. A sputtered or ALD film isn't made so, and its structure may differ.", "known_errors": "At 34 sites r²SCAN's search was repeated with twice the effort and another seed. Of their 60 forms, 49 kept their energy within 0.05 eV. Seven came out lower, by up to 0.4 eV (about 30% of r²SCAN's gap), and four higher, by up to 0.75. Forms in five compositions were relaxed again in cells eight times as large, in r²SCAN at the lower cutoff and with no new search. Some bare vacancies then gave their electrons to the band, and fell by 0.4 to 1.5 eV (30% of r²SCAN's gap or more), so the small cell can hold forms that a film wouldn't. They were all three neutral ones whose filled level lay within 0.3 eV of the conduction edge, three of 13 from there to 0.7, and seven of nine at +1 within 0.6, but none of 13 deeper forms. With electrons kept at the defect, 39 levels moved by 0.05 eV (root mean square; 4% of that gap), and 81 formation energies by 0.06, but 20 others, in which more than five atoms move over 0.5 Å, by 0.18 (15%). At the same structures, 16 r²SCAN levels differed in VASP by 0.04 eV, and 40 formation energies by 0.07 (root mean squares; 3 and 5% of the gap). From each method's conduction edge, 29 levels lay on average 0.57 eV higher in r²SCAN than in the RPA with G₀W₀'s edge, and 0.40 higher in HSE06 (19 and 14% of G₀W₀'s gap). DD-PBE0's and HISS's differed from the RPA's by 2 and 5% of it (root mean squares), though their gaps are 17% wider.", "lab_check": "We found no measured thermodynamic level or formation energy of this defect in an amorphous film, so those and their trends with composition are unchecked. HSE06's gap of amorphous InGaZnO₄ is 21% under measured ones, and DD-PBE0's and HISS's are 8 to 9% over.", "cell": {"atoms": "In36 Ga18 Zn18 O99", "side_Å": 13.01, "film's_density_g/cm³": 6.1}, "site": "cell 2, site 107 (In3Zn), an O that was chosen at random, apart from its cell's others", "that_O_in_the_perfect_film": {"its_metals_(and_how_many_O_each_has)": "Zn at 1.94 Å (4 O), In at 2.12 Å (6 O), In at 2.14 Å (6 O), In at 2.19 Å (6 O)", "Bader_charge_e": -1.28, "electron's_potential_energy_over_the_mean_at_O_eV": -0.26, "atoms_within_3.5_Å_xyz": "O 0.00 0.00 0.00; Zn 0.73 -0.62 -1.68; In -0.29 -1.82 1.04; In -2.01 0.74 -0.01; In 1.45 0.92 1.37; O -1.97 -0.73 1.86; O 0.81 -0.78 2.59; O 0.60 -2.49 -1.27; O -1.92 0.35 -2.22; O -0.08 2.20 2.00; O 1.79 2.41 -0.06; O 2.72 0.12 -1.48; O -1.81 2.84 -0.33; O 0.71 0.18 -3.40"}, "cell's_gap_eV": {"r²SCAN": 1.25, "HSE06": 2.3, "DD-PBE0": 3.16, "HISS": 3.23, "HSE06, relaxed": 2.42}, "calculated_static_permittivity_in_the_correction": 13.8, "charges": [{"charge": "+2", "starting_structures": "31, of which 1 went to another place or bonding", "hydrogen_is": "one H on metal and a hydroxyl", "hydrogen": [{"nearest_O_Å": 2.62, "its_metals": "Zn at 1.72 Å (3 O), In at 2.14 Å (5 O), In at 2.36 Å (5 O), In at 2.44 Å (5 O)", "other_H_Å": 2.682, "Bader_charge_e": -0.51}, {"nearest_O_Å": 0.969, "next_O_Å": 2.32, "between_those_O_Å": 3.25, "nearest_O's_metals": "Zn at 2.03 Å (4 O), In at 2.21 Å (5 O), In at 2.38 Å (7 O)", "other_H_Å": 2.682, "Bader_charge_e": 0.57}], "from_the_chosen_site_Å": 1.24, "film's_change": {"furthest_move": "O by 0.33 Å"}, "atoms_within_3.5_Å_xyz": "H 0.34 -0.68 -1.10; H -0.33 0.68 1.10; O 0.39 1.33 1.13; O -1.54 -1.24 0.64; In 2.09 0.16 0.37; In -1.90 0.06 -1.15; O 1.16 -1.41 1.46; In 0.09 -2.52 -0.03; O 1.98 1.60 -1.09; O -1.42 2.11 -1.26; Zn 1.04 -1.25 -2.57; In 0.54 3.03 -0.52; O -3.32 0.85 0.36", "H's_wavenumbers_cm⁻¹": [3673, 1277, 882, 859, 696, 650], "formation_energy_eV": {"r²SCAN": 2.86, "HSE06": 3.03, "DD-PBE0": 3.78, "HISS": 4.05, "HSE06, relaxed": 3.11}, "of_which_the_images'_correction_in_r²SCAN_eV": 0.42, "to_add_for_a_free_energy_eV": {"for its O, against 0.2 bar of O₂": {"100 °C": -0.4}, "for its H, against 0.05 bar of H₂": {"100 °C": 0.73}, "note": "Those two gases can't be in equilibrium together. In H₂, water sets a far lower potential for O, which wasn't calculated."}}, {"charge": "+1", "starting_structures": "2, of which 1 trapped their charge elsewhere in the film and 1 gave electrons to the conduction band", "no_form": "r²SCAN found none here, and the hybrids weren't tried."}, {"charge": "0", "starting_structures": "39", "hydrogen_is": "two H on metals", "hydrogen": [{"nearest_O_Å": 2.608, "its_metals": "In at 1.91 Å (5 O), In at 2.14 Å (5 O), In at 2.41 Å (5 O)", "other_H_Å": 3.099, "Bader_charge_e": -0.47}, {"nearest_O_Å": 2.549, "its_metals": "In at 1.86 Å (4 O), Zn at 1.94 Å (3 O), In at 2.28 Å (5 O)", "other_H_Å": 3.099, "Bader_charge_e": -0.47}], "from_the_chosen_site_Å": 1.52, "film's_change": {"furthest_move": "O by 1.68 Å", "move_over_0.5_Å": "3 O and 1 Zn", "bonds_broken": "1 Zn–O", "bonds_made": "2 In–O, 1 Ga–O and 2 Zn–O"}, "H's_wavenumbers_cm⁻¹": [1458, 1237, 840, 811, 710, 680], "formation_energy_eV": {"r²SCAN": 4.23, "HSE06": 4.13, "DD-PBE0": 4.15, "HISS": 4.5, "HSE06, relaxed": 4.13}, "a_lower_form_one_hop_away": {"hop": "from two H on metals to one H on metal and a hydroxyl", "barrier_in_r²SCAN_eV": 1.38, "formation_energy_eV": {"r²SCAN": 4.18, "HSE06": 3.96, "DD-PBE0": 4.0, "HISS": 4.43, "HSE06, relaxed": 3.96}}, "formation_energy_at_the_chosen_site,_before_it_settles_eV": {"r²SCAN": 4.3, "HSE06": 4.26, "DD-PBE0": 4.29, "HISS": 4.63, "HSE06, relaxed": 4.27}, "to_add_for_a_free_energy_eV": {"for its O, against 0.2 bar of O₂": {"100 °C": -0.4}, "for its H, against 0.05 bar of H₂": {"100 °C": 0.59}, "note": "Those two gases can't be in equilibrium together. In H₂, water sets a far lower potential for O, which wasn't calculated."}}], "level_(+2/0)_from_the_conduction_edge_eV": {"r²SCAN": 0.68, "HSE06": 0.55, "DD-PBE0": 0.18, "HISS": 0.22, "HSE06, relaxed": 0.51}, "that_level_with_the_lower_forms_one_hop_away_eV": {"r²SCAN": 0.66, "HSE06": 0.47, "DD-PBE0": 0.11, "HISS": 0.19, "HSE06, relaxed": 0.43}, "stable_charge_at_the_conduction_edge,_before_any_hop": {"r²SCAN": "+2", "HSE06": "+2", "DD-PBE0": "+2", "HISS": "+2", "HSE06, relaxed": "+2"}, "those_methods_agree_on_it": true, "formation_energy_of_this_site's_vacancy_with_no_H,_before_any_settling_elsewhere,_by_charge_eV": {"+2": {"r²SCAN": 3.76, "HSE06": 3.9, "DD-PBE0": 4.69, "HISS": 5.08, "HSE06, relaxed": 3.99}, "0": {"r²SCAN": 3.88, "HSE06": 3.63, "DD-PBE0": 3.69, "HISS": 4.12, "HSE06, relaxed": 3.62}}, "energy_of_filling_it_from_H₂,_for_each_H,_with_electrons_at_the_conduction_edge_eV": {"from charge 0 to 0": {"r²SCAN": 0.21, "HSE06": 0.32, "DD-PBE0": 0.3, "HISS": 0.25, "HSE06, relaxed": 0.33}, "from charge +2 to 0": {"r²SCAN": 0.27, "HSE06": 0.18, "DD-PBE0": -0.2, "HISS": -0.22, "HSE06, relaxed": 0.14}}, "repeats": [{"method": "r²SCAN in VASP 6.6.1, with its usual PAW potentials (In_d, Ga_d, Zn, O and H), at 600 eV and at the same k-point and structures. Where a filled level lies within 0.5 eV of the conduction edge, the lower of a singlet and a triplet is taken. A charged cell's PBEsol start warns of BRMIX, as it begins from neutral atoms. The gases, the alignment, the gap and the edge are VASP's own, the last two from a run at Γ alone.", "cell's_gap_eV": 1.21, "formation_energy_by_charge_eV": {"+2": 2.96, "0": 4.25}, "level_(+2/0)_from_the_conduction_edge_eV": 0.65}], "notes": ["At charge 0, it settled outside the places or the bonding that were searched, and the values are for where it went."], "note_on_the_runs": "A run of rough relaxations has up to four, with the time of all and the steps of the longest.", "run_times": ["rough r²SCAN relaxations of a search, in our DFT code, 37 runs (171 to 172 atoms): 37 to 622 s each on 8 vCPUs (AMD EPYC).", "relaxations with a learned potential, and not DFT, 2 runs (172 atoms): 6 to 7 s each on one shared H100.", "r²SCAN relaxation and single point, in our DFT code, 4 runs (171 to 172 atoms): 185 to 295 s each on 8 vCPUs (AMD EPYC).", "single points in HSE06, DD-PBE0, HISS, with the search for lower states, in our DFT code, 3 runs (172 atoms): 38 to 41 s each on one H200.", "HSE06 relaxation and single point, in our DFT code, 4 runs (171 to 172 atoms): 21 to 29 s each on one H200.", "r²SCAN force constants by finite differences, in our DFT code, 3 runs (171 to 172 atoms): 286 to 685 s each on 8 vCPUs (AMD EPYC).", "the molecule O₂ in each method, in our DFT code (2 atoms): 291 s on 8 vCPUs (AMD EPYC).", "the molecule H₂ in each method, in our DFT code (2 atoms): 179 s on 8 vCPUs (AMD EPYC).", "single points in HSE06, DD-PBE0, HISS, with the search for lower states, in our DFT code (171 atoms): 49 s on one H100.", "single points in r²SCAN, HSE06, DD-PBE0, HISS, with the search for lower states, in our DFT code (171 atoms): 126 s on one H200.", "single points in HSE06, with the search for lower states, in our DFT code (171 atoms): 46 s on one H200."]}